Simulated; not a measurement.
{"formula": "Cu8O7", "space_group": "I-4m2", "property": "orbital make-up of the electronic states", "method": {"name": "r²SCAN+U (U = 3 eV on Cu), with Löwdin's projections of the states", "program": "our DFT code", "known_error": "In our tests on eleven compounds of Cr to Ni, VASP's U, which acts on other orbitals than our DFT code's, gave the d states 1 to 9 points more of the valence edge, in one made the lowest empty state another band's, and moved the d states' centre up by up to 0.4 eV and the anion's p down by up to 0.6 in the five where those were compared, while another choice of orbitals often changes a share by 10 to 60% of itself."}, "notes": ["Our DFT code projects the states on free atoms' orbitals, made orthogonal by Löwdin's method, and our own script averages over energy, so counts and shares are approximate.", "A shell's centre is the mean energy of the middle 80% of its filled states, over all its element's atoms, and its marks are the means around their 10% and 90% points. Its count includes its share of the bonds, so a formally empty shell has one too.", "What a shell has below the lowest energy that is counted, as in the 2s bands of N, O and F, is left out, so its count can be short.", "Energies are from the Fermi level, and states are counted down to −12 eV. A shell may have gaps between its marks, so its centre is a mean and needn't be a level. Weight in a distant band can pull a mark far out, and the centre too.", "The U lowers the filled states of the shell that it acts on and raises the empty ones, so these figures depend on its size.", "Densities of states are of both spins, and are converged to about 5%, except beside narrow peaks and in dips. Those at the Fermi level are averaged over about 0.1 eV, so beside a steep edge they take in its tail.", "The rest of the states lies in shells that aren't named, such as most elements' outer s, or in no orbital, as between the atoms. Most metals' empty p shells aren't projected on, so their neighbours' counts and shares take in part of that weight.", "The remaining notes are on the crystal's structure and ground state.", "r²SCAN+U can choose the wrong magnetic order, or give one to a crystal that really has none."], "caution": "The crystal's structure or ground state is in some doubt; see the notes after the results.", "values": {"filled_shells": {"Cu 3d": {"electrons_per_atom": 9.4, "centre_eV": -4.43, "lower_mark_eV": -6.7, "upper_mark_eV": -2.7}, "O 2p": {"electrons_per_atom": 5.1, "centre_eV": -4.84, "lower_mark_eV": -7.5, "upper_mark_eV": -1.9}}, "states_at_the_fermi_level_per_eV_per_atom": 0.13, "mean_states_per_eV_per_atom_in_ranges_from_the_fermi_level": {"−1.5 to 0 eV": 0.22, "−0.3 to 0 eV": 0.063, "0 to 0.3 eV": 0.2, "0 to 1.5 eV": 0.28}, "shares_at_the_fermi_level_percent": {"Cu 3d": 56, "O 2p": 36, "the rest": 8}, "states_at_the_fermi_level_per_eV_per_atom_of_its_element": {"Cu 3d": 0.13, "O 2p": 0.098}}, "structure": {"cell": {"a": 5.762, "c": 10.156}, "sites": [["Cu", "8i", 0.2537, 0, 0.1338], ["Cu", "8i", 0.2533, 0, 0.621], ["O", "2a", 0, 0, 0], ["O", "2b", 0, 0, 0.5], ["O", "2c", 0, 0.5, 0.25], ["O", "4e", 0, 0, 0.2535], ["O", "4f", 0, 0.5, 0.5134]], "relaxed_in": "r²SCAN+U (U = 3 eV on Cu)", "starting_structure": "a calculated one from the Alexandria database"}, "ground_state": {"method": "r²SCAN+U", "program": "our DFT code", "energy_above_hull_meV_per_atom": 98, "magnetic_order": "ferrimagnetic", "kind_of_order_is_decided_in_this_method": false}, "notes_on_the_results": {"notes": ["Within 1.5 eV of the Fermi level the density of states, per eV and atom and averaged over about 0.1 eV, is highest (0.56) at +0.45 eV. It stays above half of that from +0.33 to +0.62 eV. Within 1.5 eV of the Fermi level it is lowest (0.052) at −0.15 eV.", "The remaining notes are on the crystal's structure and ground state.", "Another structure of this formula, one from the Materials Project in space group Cm, lies 10 meV per atom below the crystal.", "In its magnetic order, a distortion strains the crystal by up to 2.5% and shifts atoms by up to 0.07 Å, which is averaged out in the structure that is given.", "The electrons with a U may settle in several states, and this is the lowest that a search found in this cell.", "The crystal comes out as a metal with its U, which suits insulators: a U favours moments, and an order of charges or orbitals that would open a gap can be missed."]}, "run_times": {"this_property": ["Our DFT code, r²SCAN+U single point with density of states (15 atoms, 7×7×7 k-mesh, 13×13×13 k-mesh for the density of states, spin-polarised): 4.5 min on 16 vCPUs (AMD EPYC)."]}}